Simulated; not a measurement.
{"formula": "BaF2", "space_group": "Fm-3m", "property": "relaxed structure and ground state", "method": {"name": "revPBE+D3", "program": "dft", "in_general": "The crystal is relaxed with density functional theory in a plane-wave PAW code, using revPBE+D3, with spin. That is revPBE, a GGA functional, with the D3(BJ) correction for dispersion forces. DFT starts from a learned potential's guess (PET-MAD or PET-OMat) where that lies near the starting structure, and from the starting structure too where the guess goes far. A few collinear magnetic orders are tried wherever a moment survives, and the relaxation keeps the starting symmetry unless such an order lowers it. All this is at 0 K, for perfectly ordered crystals, without zero-point energy, spin–orbit coupling or a Hubbard U."}, "structure": {"cell": {"a": 6.255}, "sites": [["Ba", "4a", 0, 0, 0], ["F", "8c", 0.25, 0.25, 0.25]], "relaxed_in": "revPBE+D3", "starting_structure": "a measured one from the Crystallography Open Database", "before_relaxation": {"space_group": "Fm-3m", "cell": {"a": 6.2}, "sites": [["Ba", "4a", 0, 0, 0], ["F", "8c", 0.25, 0.25, 0.25]]}}, "values": {"volume_Å3_per_atom": 20.39, "density_g_per_cm3": 4.76, "formation_energy_eV_per_atom": -3.898, "band_gap_eV": 7.0, "least_direct_gap_eV": 7.08, "magnetic_order": "none"}, "measured": ["Measured at an unlisted temperature: a = 6.200 Å (Wyckoff, Crystal Structures, volume 1, 1963; COD 9009004). The relaxed volume is 2.7% larger."], "notes_on_the_results": {"notes": ["Relaxed BaF₂: space group Fm-3m, 3 atoms in the primitive cell, 20.39 Å³ per atom, 4.76 g/cm³", "Neighbours: Ba has 8 F at 2.71 Å [BaF₈ cube]. F has 4 Ba at 2.71 Å.", "Formation energy: −3.898 eV per atom, from bcc Ba (space group Im-3m) and F₂ molecules.", "Magnetism: no moments survive from a start with parallel spins.", "Band gap (revPBE+D3): 7.00 eV, indirect, from a point near k = (0.46, 0.46, 0) to Γ. The least direct gap is 7.08 eV, at Γ. Here k is in the reciprocal axes of the conventional cell."]}, "run_times": {"this_calculation": ["revPBE+D3 single point, 2 runs (3 atoms): 1 s (9×9×9 k-mesh) and 2 s (6×6×6 k-mesh, spin-polarised) on 4 vCPUs (Intel Xeon).", "revPBE+D3 relaxation (3 atoms, 6×6×6 k-mesh, 5 steps): 2 s on 4 vCPUs (Intel Xeon).", "revPBE+D3 single point with band energies, 2 runs (3 atoms, 5×5×5 k-mesh): 1 s (bands at 46 k-points) and 1 s (bands at 11 k-points) on 4 vCPUs.", "s-dftd3, D3 dispersion energies at several volumes (3 atoms): 2 s on 4 vCPUs (AMD EPYC).", "Together these used 36 vCPU-seconds."]}}